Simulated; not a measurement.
{"formula": "CuMnS2", "space_group": "P-4m2", "property": "plasma frequency and Fermi velocity", "method": {"name": "r²SCAN", "program": "The DFT code and BoltzTraP2 26.3.1", "known_error": "In our tests on 28 metals, its plasma frequencies missed the measured ones by 13% in the median and were mostly too high, most of all in the magnets Fe and FeSn, at 1.7 and 2.6 times the measured."}, "notes": ["BoltzTraP2 interpolated the bands from 245 irreducible k-points. The sums over the Fermi surface are at 300 K, without spin–orbit coupling. The plasma frequency is Drude's, unscreened. All electrons are taken to have one mean free path λ, which isn't calculated. Correlations that make electrons heavier are left out.", "These are the figures of the magnetic order that is given, and can change much with that order.", "The remaining notes are on the crystal's structure and ground state.", "Without a U, r²SCAN can turn an insulating sulfide or selenide with moments into a metal, as r²SCAN did GaV₄S₈ in our tests, though most such metals had no gap in HSE06 either.", "r²SCAN can give a metal moments that are too large, or that the real one lacks, and can choose the wrong order."], "caution": "The crystal's structure or ground state is in some doubt; see the notes after the results.", "structure": {"cell": {"a": 3.786, "c": 5.285}, "sites": [["Cu", "1a", 0, 0, 0], ["Mn", "1c", 0.5, 0.5, 0.5], ["S", "2g", 0, 0.5, 0.2383]], "relaxed_in": "r²SCAN", "starting_structure": "a calculated one from the Open Quantum Materials Database"}, "values": {"plasma_frequency_eV": 3.54, "rms_fermi_velocity_1e5_m_per_s": 4.65, "resistivity_times_mean_free_path_1e-16_ohm_m2": 20.0, "lowest_plasma_frequency_eV": 3.12, "highest_plasma_frequency_eV": 3.73, "resistivity_times_mean_free_path_along_best_axis_1e-16_ohm_m2": 17.9, "resistivity_times_mean_free_path_along_worst_axis_1e-16_ohm_m2": 26.1, "spin_polarisation_of_current_percent": 100}, "ground_state": {"method": "r²SCAN", "program": "dft", "energy_above_hull_meV_per_atom": 15, "magnetic_order": "ferromagnetic"}, "notes_on_the_results": {"notes": ["The plasma frequency is 3.73 eV in the ab plane and 3.12 along c, with a root mean square of 3.54.", "The resistivity times λ is 17.9 × 10⁻¹⁶ Ω m² in the ab plane and 26.1 along c, with a harmonic mean of 20.0.", "The mean plasma frequency is 3.54 eV for the majority spin and 0.00 eV for the minority spin, which add in squares. In these sums the two spins have 0.42 and 0.00 states per eV and atom. With one relaxation time, the current's spin polarisation is 100%, in favour of the majority spin.", "The remaining notes are on the crystal's structure and ground state.", "The Mn ions lie on a symmetry axis and, by a rough count from the net moment, may have their d level partly filled, and no run started from a Jahn–Teller distortion that alternates from ion to ion. So r²SCAN could have missed a gap that needs such a distortion, or an order of the orbitals or charges."]}, "run_times": {"this_property": ["r²SCAN single point with band energies, 3 runs (4 atoms, 2,704 k-points, spin-polarised): from 16 s (bands at 100 k-points) to 31 s (bands at 320 k-points) on 16 vCPUs (Intel Xeon), summing to 71 s.", "BoltzTraP2, band interpolation and Boltzmann transport, 2 runs (4 atoms, 7 bands): 9 s (100 irreducible k-points) and 10 s (245 irreducible k-points) on 4 vCPUs (AMD EPYC).", "Together these used 20 vCPU-minutes."]}}